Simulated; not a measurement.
{"material": "Pbcn FeAl₃Si₂(001) on I4₁/amd Mo₂N(001)", "family": "joints between two conductors", "design": {"substrate": "Mo2N", "film": "FeAl3Si2", "fit": 1}, "method": "One abrupt interface between two stoichiometric slabs in vacuum, at 0 K, with the film strained to the substrate. Indices are on the axes of each space group's standard setting. Each crystal was relaxed beforehand in r²SCAN+rVV10 in VASP. The learned potential PET-MAD ranked its faces and endings, and with D3 chose the arrangement, and but for magnetic metals and some other magnets set the film's thinning and inner displacements and each slab's far face, which DFT holds as they are. r²SCAN+rVV10 in our DFT code (PAW, 480 eV, dipole correction) relaxed up to 6 Å on each side of the interface, and the same atoms of each slab alone, for up to three pairs of endings. The values are those of the pair with the highest work of separation less the cost of its two cuts, which is the potential's less what the bare slabs gain in DFT.", "check_against_measurements": {"summary": "The works were compared with published values for 30 pairs. The 6 pairs of solid elements, whose values rest on estimated surface energies, were 0.27 J/m² off (root mean square), but the 24 of a metal on a carbide, nitride or boride, mostly measured as liquid drops and then raised by 28% (the median by which the solid metals' calculated surface energies exceed their liquids' measured surface tensions), were 1.3 J/m² too high on average, and their differences hardly beat predicting none (1.15 against 1.26 J/m²). The work functions of 41 faces, nearly all of elements, were 0.31 eV off, and 0.11 eV too low on average. Works between other compounds, and the distance, are unchecked. About a fifth of the library was added after this comparison: most of its magnets, ordered alloys and semimetals, every crystal of over 24 atoms, and those with Pr, Nd or a noble gas.", "properties": {"work of separation": {"bar": "missed, with an error in a change of 1.18 J/m², against a bar of 0.45 and 1.44 for predicting no change", "least_change_taken_as_resolved": "1.45 J/m²"}, "contact potential": {"bar": "missed, with an error in a change of 0.41 eV, against a bar of 0.30 and 0.82 for predicting no change", "least_change_taken_as_resolved": "0.45 eV"}}}, "warnings": ["Nothing tests how far the two crystals would react in time, or whether this interface could be grown. Other faces, endings or oxygen contents can give very different values."], "substrate": {"formula": "Mo2N", "space_group": "I4_1/amd", "lattice_lengths_A": [4.255, 4.255, 7.913], "face": "(001)", "cells_in_the_ending": 1, "outer_planes_before_relaxing": "Mo₂N, Mo₂N at 2.1 Å", "on_the_relaxed_bare_face": "each element's outermost atom lies at a depth of 0.0 Å for N and 0.3 Å for Mo", "bare_work_function_eV": 3.78}, "film": {"formula": "FeAl3Si2", "space_group": "Pbcn", "lattice_lengths_A": [6.012, 6.014, 9.382], "face": "(001)", "cells_in_the_ending": 1, "outer_planes_before_relaxing": "Al₂, Al₂Si₂ at 1.4 Å, Fe₂ at 2.3 Å", "on_the_relaxed_bare_face": "each element's outermost atom lies at a depth of 0.0 Å for Al, 1.6 Å for Si and 2.5 Å for Fe", "note": "The lattice lengths are the unstrained crystal's, and the bare levels the strained film's.", "bare_work_function_eV": 4.69}, "fit": "1 cell of FeAl₃Si₂(001) on 2 of Mo₂N(001), with [010] along [110], in 36.2 Å² and 72 atoms; the film is strained by +0.1% and +0.1% in the plane and +0.2% along its normal", "values": {"work_of_separation_J_per_m2": 3.7, "shortest_distance_across_A": 2.65, "contact_potential_eV": 0.91}, "standard_errors": {"work_of_separation_J_per_m2": 0.11, "contact_potential_eV": 0.21, "shortest_distance_across_A": 0.34}, "definitions": {"work_of_separation_J_per_m2": "The energy to part the interface into two relaxed slabs, with the film still strained.", "shortest_distance_across_A": "The shortest distance between an atom of the substrate and one of the film.", "contact_potential_eV": "The film's work function less the substrate's, on the bare faces that join.", "standard_errors": "Rough allowances for tied endings, a field in a slab, charge in r²SCAN's bands or a semimetal's gap on the k-mesh. They aren't statistical, and leave out the method's own error."}, "search": ["the learned potential PET-MAD, with D3's dispersion, relaxed 32 placings of 3 pairs of endings, and has a work of separation of 4.03 J/m² for this one", "Mo₂N ends, before relaxing and in one cell of its face, in Mo₂N, Mo₂N at 2.1 Å", "FeAl₃Si₂ ends, before relaxing and in one cell of its face, in Al₂, Al₂Si₂ at 1.4 Å, Fe₂ at 2.3 Å"], "other_endings": ["in the same DFT with FeAl₃Si₂ ending in Al₂Si₂, Fe₂ at 1.1 Å, Al₂Si₂ at 2.0 Å, which ranks 0.23 J/m² behind: contact potential +0.50 eV and work of separation 3.47 J/m², with a bare work function of 4.27 eV for FeAl₃Si₂ and Al–N nearest across (its joined cell's furthest atom, of N, moved 0.34 Å)", "in the same DFT with FeAl₃Si₂ ending in Al, Al₂Si₂ at 1.4 Å, Fe₂ at 2.3 Å (the cut goes through a plane of Al₂, and leaves it partly filled, with Al), which ranks 0.57 J/m² behind: contact potential +0.94 eV and work of separation 3.17 J/m², with a bare work function of 4.72 eV for FeAl₃Si₂ and Al–N nearest across (its joined cell's furthest atom, of Al, moved 1.96 Å; less sure, for a rearranged joined cell)", "another pair of endings ties with the first, in this ranking or in the potential's alone, so its values could have come first"], "bonding": "shortest distance across 2.65 Å (Al–Mo, the film's atom first); contacts within 1.17 times their covalent radii and 0.7 Å of both atoms' shortest: Al–Mo 27.6 per nm² at 2.65–2.99 Å, Si–Mo 2.8 per nm² at 3.06 Å", "structure": {"cell_A": [[4.255, 4.255, 0.0], [-4.255, 4.255, 0.0], [0.0, 0.0, 38.4]], "symbols": "Mo N Mo Mo N Mo Mo N Mo Mo N Mo Mo N Mo Mo N Mo Mo N Mo Mo N Mo Mo N Mo Mo N Mo Mo N Mo Mo N Mo Al Al Si Si Fe Fe Si Si Al Al Al Al Al Al Si Si Fe Fe Si Si Al Al Al Al Al Al Si Si Fe Fe Si Si Al Al Al Al", "substrate_atoms": 36, "positions_from_the_learned_potential_A": [[2.1, 2.26, 7.29], [-0.03, 2.05, 6.99], [-0.01, 8.48, 7.34], [-2.15, 4.26, 9.05], [2.09, 2.11, 9.29], [-0.03, 6.33, 9.16], [4.22, 4.28, 11.09], [-2.18, 4.26, 11.17], [-2.11, 6.39, 11.36], [0.02, 2.13, 12.96], [-4.19, 4.25, 13.19], [2.18, 4.25, 13.24], [-2.09, 6.39, 15.08], [0.04, 2.13, 15.02], [-4.21, 4.26, 15.3], [-2.07, 4.37, 17.06], [-2.08, 6.39, 17.15], [0.17, 6.39, 17.08], [-2.15, 2.26, 7.29], [-0.03, 6.31, 6.99], [-0.01, 4.22, 7.34], [2.1, 4.26, 9.05], [2.09, 6.36, 9.29], [-0.03, 2.08, 9.16], [-0.03, 4.28, 11.09], [2.08, 4.26, 11.17], [-2.11, 2.13, 11.36], [-0.04, 6.38, 12.96], [0.06, 4.26, 13.19], [-2.08, 4.26, 13.24], [-2.09, 2.13, 15.17], [0.06, 6.39, 15.0], [0.05, 4.26, 15.3], [2.18, 4.15, 17.09], [-2.08, 2.14, 17.25], [-0.09, 2.13, 17.11], [2.24, 5.18, 31.4], [0.98, 2.18, 31.41], [-2.02, 3.5, 31.14], [-0.7, 6.44, 31.13], [-4.13, 4.28, 30.36], [0.08, 4.32, 30.36], [2.18, 3.56, 29.47], [-0.64, 2.13, 29.47], [-2.1, 5.23, 29.28], [1.03, 6.36, 29.28], [0.01, 8.47, 28.04], [0.02, 4.22, 28.04], [2.12, 3.25, 26.76], [-0.94, 2.07, 26.76], [-2.13, 4.92, 26.6], [0.73, 6.32, 26.6], [-0.02, 8.43, 25.7], [-0.02, 4.17, 25.7], [2.12, 4.92, 24.8], [0.73, 2.06, 24.8], [-2.13, 3.25, 24.63], [-0.93, 6.32, 24.64], [0.04, 4.22, 23.36], [-4.24, 4.24, 23.36], [2.19, 5.24, 22.04], [1.05, 2.14, 22.05], [-2.05, 3.56, 21.84], [-0.63, 6.41, 21.85], [-4.16, 4.32, 21.07], [0.12, 4.29, 21.07], [2.22, 3.6, 20.07], [-0.58, 2.16, 20.08], [-2.04, 5.19, 19.87], [0.98, 6.41, 19.87], [-4.23, 4.27, 18.67], [0.07, 4.24, 18.68]], "relaxed_positions_A": [[2.1, 2.26, 7.29], [-0.03, 2.05, 6.99], [-0.01, 8.48, 7.34], [-2.15, 4.26, 9.05], [2.09, 2.11, 9.29], [-0.03, 6.33, 9.16], [4.22, 4.28, 11.09], [-2.18, 4.26, 11.17], [-2.11, 6.39, 11.36], [0.05, 2.13, 13.0], [-4.25, 4.25, 13.2], [2.13, 4.21, 13.27], [-2.12, 6.38, 15.05], [0.0, 2.13, 15.07], [-4.25, 4.25, 15.3], [-2.11, 4.35, 17.08], [-2.11, 6.39, 17.09], [0.15, 6.39, 17.13], [-2.15, 2.26, 7.29], [-0.03, 6.31, 6.99], [-0.01, 4.22, 7.34], [2.1, 4.26, 9.05], [2.09, 6.36, 9.29], [-0.03, 2.08, 9.16], [-0.03, 4.28, 11.09], [2.08, 4.26, 11.17], [-2.11, 2.13, 11.36], [-0.05, 6.38, 12.98], [0.0, 4.25, 13.2], [-2.12, 4.29, 13.28], [-2.12, 2.13, 15.18], [0.01, 6.38, 15.04], [0.01, 4.27, 15.3], [2.15, 4.16, 17.1], [-2.11, 2.13, 17.25], [-0.12, 2.13, 17.16], [2.21, 5.18, 31.52], [0.94, 2.19, 31.52], [-2.05, 3.5, 31.26], [-0.73, 6.44, 31.25], [-4.16, 4.28, 30.48], [0.05, 4.33, 30.48], [2.15, 3.56, 29.59], [-0.67, 2.13, 29.59], [-2.13, 5.23, 29.4], [1.0, 6.36, 29.4], [-0.02, 8.47, 28.16], [-0.01, 4.22, 28.16], [2.09, 3.25, 26.88], [-0.97, 2.07, 26.88], [-2.16, 4.92, 26.72], [0.7, 6.32, 26.72], [-0.05, 8.43, 25.82], [-0.05, 4.18, 25.82], [2.09, 4.92, 24.92], [0.7, 2.06, 24.92], [-2.16, 3.25, 24.75], [-0.97, 6.33, 24.76], [0.01, 4.23, 23.46], [-4.25, 4.24, 23.46], [2.17, 5.22, 22.14], [0.99, 2.15, 22.14], [-2.08, 3.57, 21.94], [-0.69, 6.41, 21.95], [-4.2, 4.32, 21.16], [0.08, 4.3, 21.16], [2.19, 3.58, 20.16], [-0.65, 2.18, 20.17], [-2.07, 5.19, 19.96], [0.94, 6.43, 20.0], [-4.27, 4.27, 18.77], [0.04, 4.23, 18.77]], "largest_force_eV_per_A": 0.044}, "run_times": ["structure search with the learned potential PET-MAD and D3 (72 atoms): 204 s on 16 vCPUs (AMD EPYC).", "r²SCAN+rVV10 relaxation of a slab in our DFT code, 7 runs (36 to 72 atoms): 71 to 373 s each on 16 vCPUs (AMD EPYC, Intel Xeon).", "r²SCAN+rVV10 single point of a slab in our DFT code, 7 runs (36 to 72 atoms): 28 to 162 s each on 16 vCPUs (Intel Xeon)."]}